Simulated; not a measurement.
{"formula": "PtTe", "space_group": "R-3m", "property": "phonon spectrum", "method": {"name": "harmonic phonons by finite displacements in r²SCAN+rVV10", "program": "The DFT code for the forces and phonopy 4.13 for the interpolation, with our own scripts for the force constants and sums", "known_error": "In our tests on crystals that r²SCAN makes metals without moments, the entropy at 298 K was typically 2% from the measured one and at worst 13% too low (13 crystals), the highest optical frequency at Γ, without any longitudinal shift, typically 4% and at worst 14% (14), and the zone's boundary wasn't tested."}, "notes": ["The force constants are from frozen waves at 8 distinct wavevectors, on a superlattice that is at least 15 Å across. The softest waves were calculated again with more k-points.", "The electrons are smeared by 0.15 eV, which weakens any anomaly that comes from the Fermi surface.", "The sums over the modes are given whether or not the crystal survives to each temperature, and leave out anharmonicity, thermal expansion and the electrons' part.", "The k-points can move a metal's low modes far: in our tests a denser mesh raised one by half in one metal, and made a large imaginary one real in another.", "An instability that the Fermi surface causes between the calculated wavevectors could be missed, as could a weak one to a uniform strain.", "The Debye temperature is that of a Debye spectrum with the same mean frequency, and can lie far from the usual one, which rests on the sound waves.", "The dispersion's lines are in the reciprocal axes of the conventional cell, and run from Γ up to the wave that doubles the primitive cell. A point with * is interpolated, which is least sure for the lowest branches, and can make a real mode imaginary.", "Wavevectors q are in the reciprocal axes of the conventional cell.", "The values leave out spin–orbit coupling.", "The remaining notes are on the crystal's structure and ground state.", "A crystal with this formula and space group has been made, but this one began from another, predicted structure, and needn't have the same arrangement of atoms."], "caution": "Some of these results are doubtful; see the notes after them.", "structure": {"cell": {"a": 3.93, "c": 21.781}, "sites": [["Pt", "6c", 0, 0, 0.2008], ["Te", "6c", 0, 0, 0.4075]], "relaxed_in": "r²SCAN+rVV10", "starting_structure": "a calculated one from the Alexandria database"}, "values": {"has_imaginary_modes": null, "highest_frequency_cm-1": 181, "optical_frequencies_at_gamma_cm-1": [92, 92, 116, 154, 155, 155, 168, 174, 174], "frequencies_at_zone_boundary_cm-1": {"q = (0, 0, 3/2)": [7, 7, 34, 90, 90, 109, 148, 155, 155, 166, 175, 175], "q = (0, 1/2, 1)": [54, 57, 75, 98, 100, 105, 155, 158, 162, 171, 177, 179], "q = (1/2, 0, 1/2)": [57, 61, 77, 96, 99, 108, 153, 161, 164, 171, 176, 180]}, "dispersion_cm-1": {"(ζ, 0, 0)": {"ζ = 0": [0, 0, 0, 92, 92, 116, 154, 155, 155, 168, 174, 174], "ζ = 3/8*": [50, 50, 72, 95, 98, 112, 154, 157, 165, 173, 177, 178], "ζ = 3/4": [35, 37, 59, 92, 95, 111, 154, 155, 161, 171, 177, 179], "ζ = 9/8*": [16, 24, 34, 93, 93, 110, 151, 155, 158, 167, 176, 177], "ζ = 3/2": [54, 57, 75, 98, 100, 105, 155, 158, 162, 171, 177, 179]}, "(ζ, ζ, 0)": {"ζ = 0": [0, 0, 0, 92, 92, 116, 154, 155, 155, 168, 174, 174], "ζ = 1/6*": [25, 46, 66, 93, 101, 111, 153, 158, 164, 172, 176, 179], "ζ = 1/4": [41, 59, 71, 99, 102, 107, 152, 160, 169, 174, 176, 177], "ζ = 1/3*": [53, 60, 63, 99, 104, 104, 149, 164, 169, 170, 177, 178], "ζ = 1/2": [54, 57, 75, 98, 100, 105, 155, 158, 162, 171, 177, 179]}, "(0, 0, ζ)": {"ζ = 0": [0, 0, 0, 92, 92, 116, 154, 155, 155, 168, 174, 174], "ζ = 3/8*": [3, 3, 12, 92, 92, 115, 153, 155, 155, 168, 174, 174], "ζ = 3/4*": [5, 5, 23, 91, 91, 113, 151, 155, 155, 167, 175, 175], "ζ = 9/8*": [6, 6, 31, 91, 91, 110, 149, 155, 155, 166, 175, 175], "ζ = 3/2": [7, 7, 34, 90, 90, 109, 148, 155, 155, 166, 175, 175]}}, "density_of_states": {"bin_width_cm-1": 10, "percent_of_modes": [0, 1, 2, 3, 4, 8, 3, 3, 0, 12, 9, 3, 0, 0, 1, 15, 10, 23, 1]}, "mean_frequency_cm-1": 121, "mean_frequency_by_element_cm-1": {"Pt": 116, "Te": 126}, "debye_temperature_of_the_mean_frequency_K": 232, "widest_gap_cm-1": 32, "branch_groups": [{"branches": 3, "range_cm-1": [0, 77], "kinetic_energy_percent": {"Pt": 62, "Te": 38}}, {"branches": 3, "range_cm-1": [90, 116], "kinetic_energy_percent": {"Te": 56, "Pt": 44}}, {"branches": 6, "range_cm-1": [148, 181], "kinetic_energy_percent": {"Te": 53, "Pt": 47}}], "zero_point_energy_meV_per_atom": 22.5, "vibrational_free_energy_meV_per_atom": {"50 K": 21, "100 K": 15, "200 K": -12, "298 K": -50, "600 K": -211, "1000 K": -484}, "vibrational_entropy_J_per_K_mol_atoms": {"50 K": 7.0, "100 K": 17.6, "200 K": 32.5, "298 K": 41.9, "600 K": 59.1, "1000 K": 71.7}, "isochoric_heat_capacity_J_per_K_mol_atoms": {"50 K": 10.9, "100 K": 19.1, "200 K": 23.2, "298 K": 24.1, "600 K": 24.7, "1000 K": 24.9}, "isochoric_specific_heat_at_298_K_J_per_g_K": 0.15, "mean_on_site_force_constant_N_per_m": {"Pt": 187, "Te": 136}, "rms_displacement_along_one_axis_at_298_K_Å": null, "rms_displacement_along_one_axis_at_0_K_Å": null, "rms_displacement_by_axis_at_298_K_Å": null}, "measured": ["Measured on PtTe (C2/m): heat capacity 11.93 cal/(mol K) (298 K).", "Measured on PtTe (R-3m): highest zone-centre phonon 185.1 cm⁻¹ (film, Raman).", "Measured: standard entropy 81.22 J/(mol K) (298.15 K, third-law entropy from heat capacity).", "Measured: standard entropy 40.61 J/(K·mol of atoms) (298.15 K, third-law entropy from heat capacity).", "Measured: standard entropy 81.22 J/(mol K), or 40.61 J/(K·mol of atoms) (298.15 K, third-law entropy from heat capacity)."], "ground_state": {"method": "r²SCAN+rVV10", "program": "dft", "energy_above_hull_meV_per_atom": 41, "magnetic_order": "none"}, "notes_on_the_results": {"notes": ["The zone's boundary is listed only where a wave doubles the cell. The softest mode there has 60% of its kinetic energy on Pt and 40% on Te, and moves the atoms mostly perpendicular to c.", "A mode at Γ or on the zone's boundary is too soft, beside the calculation's noise, to be sure of its frequency or that it's real, so the displacements are unsettled and may be far off, and the sums at 50 to 200 K are less sure than the rest.", "The remaining notes are on the crystal's structure and ground state.", "The crystal lies 41 meV per atom above another structure of this formula, a measured one (COD 8104022) in space group R-3m too but with its atoms arranged differently."]}, "run_times": {"this_property": ["r²SCAN+rVV10 single point (4 atoms, 2,048 k-points): 21 s on 4 vCPUs (Intel Xeon).", "r²SCAN+rVV10 single point, 32 runs: from 20 s (4 atoms, 6,272 k-points) to 2.6 min (16 atoms, 512 k-points) on 16 vCPUs, summing to 46 min.", "phonopy, phonon spectrum and thermal properties from given force constants (4 atoms): 2 s on 4 vCPUs (AMD EPYC).", "phonopy, phonon density of states from given force constants (4 atoms): 1 s on 4 vCPUs (AMD EPYC).", "phonopy, phonon dispersion from given force constants (4 atoms): 1 s on 4 vCPUs (AMD EPYC).", "Together these used 12 vCPU-hours."]}}